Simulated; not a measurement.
{"formula": "WMo2", "space_group": "Fmmm", "property": "plasma frequency and Fermi velocity", "method": {"name": "r²SCAN", "program": "The DFT code and BoltzTraP2 26.3.1", "known_error": "In our tests on 28 metals, its plasma frequencies missed the measured ones by 13% in the median and were mostly too high, most of all in the magnets Fe and FeSn, at 1.7 and 2.6 times the measured."}, "notes": ["BoltzTraP2 interpolated the bands from 711 irreducible k-points. The sums over the Fermi surface are at 300 K, without spin–orbit coupling. The plasma frequency is Drude's, unscreened. All electrons are taken to have one mean free path λ, which isn't calculated. Correlations that make electrons heavier are left out."], "structure": {"cell": {"a": 3.157, "b": 4.467, "c": 13.391}, "sites": [["W", "4a", 0, 0, 0], ["Mo", "8i", 0, 0, 0.3332]], "relaxed_in": "r²SCAN", "starting_structure": "a calculated one, made by putting other elements into a structure from the Materials Project or the Crystallography Open Database and relaxing it with the learned potential PET-OMat"}, "values": {"plasma_frequency_eV": 7.74, "rms_fermi_velocity_1e5_m_per_s": 8.67, "resistivity_times_mean_free_path_1e-16_ohm_m2": 7.49, "lowest_plasma_frequency_eV": 7.36, "highest_plasma_frequency_eV": 8.01, "resistivity_times_mean_free_path_along_best_axis_1e-16_ohm_m2": 6.86, "resistivity_times_mean_free_path_along_worst_axis_1e-16_ohm_m2": 8.56}, "ground_state": {"method": "r²SCAN", "program": "dft", "energy_above_hull_meV_per_atom": 6, "magnetic_order": "none"}, "notes_on_the_results": {"notes": ["The plasma frequency is 8.01 eV along a, 7.83 along b and 7.36 along c, with a root mean square of 7.74.", "The resistivity times λ is 6.86 × 10⁻¹⁶ Ω m² along a, 7.25 along b and 8.56 along c, with a harmonic mean of 7.49."]}, "run_times": {"this_property": ["r²SCAN single point with band energies, 3 runs (3 atoms, 945 k-points): from 8 s (bands at 277 k-points) to 13 s (bands at 711 k-points) on 4 vCPUs (AMD EPYC), summing to 31 s.", "BoltzTraP2, band interpolation and Boltzmann transport, 2 runs (3 atoms, 8 bands): 12 s (277 irreducible k-points) and 13 s (711 irreducible k-points) on 4 vCPUs (AMD EPYC).", "Together these used 3.7 vCPU-minutes."]}}